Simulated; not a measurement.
{"formula": "YRuSi", "space_group": "Pnma", "property": "electric field gradients and quadrupole couplings", "method": {"name": "r²SCAN", "program": "dft", "known_error": "In our tests on 74 crystals, 83 quadrupole couplings of various elements lay typically 10% from the measured ones, and within 25% four times in five, though small ones can be far off."}, "notes": ["The gradients are for atoms at rest. Vzz is the tensor's principal value of largest size. A coupling is the size of eQVzz/h, for the isotope's tabulated quadrupole moment Q (Stone, IAEA, INDC(NDS)-0833, 2021).", "The remaining notes are on the crystal's structure and ground state.", "A real form can lie above another if it is made at high pressure or temperature. DFT can also misrank two forms, as r²SCAN puts rutile above anatase, and hcp Co above bcc."], "caution": "Some of these results are doubtful; see the notes after them.", "values": {"sites": {"Y": {"Vzz_1e21_V_per_m2": 3.63, "asymmetry": 0.65}, "Ru": {"Vzz_1e21_V_per_m2": 6.23, "asymmetry": 0.21, "Vzz_axis": "at 19° to its shortest bond (to Si)", "isotope": "101Ru", "quadrupole_coupling_size_MHz": 69.3, "highest_NQR_line_MHz": 20.6}, "Si": {"Vzz_1e21_V_per_m2": 2.12, "asymmetry": 0.33}}}, "structure": {"cell": {"a": 6.996, "b": 4.322, "c": 7.085}, "sites": [["Y", "4c", 0.0137, 0.25, 0.1871], ["Ru", "4c", 0.3477, 0.25, 0.9329], ["Si", "4c", 0.1942, 0.25, 0.6054]], "relaxed_in": "r²SCAN", "starting_structure": "a calculated one from the Materials Project"}, "ground_state": {"method": "r²SCAN", "program": "dft", "energy_above_hull_meV_per_atom": 20, "magnetic_order": "none"}, "notes_on_the_results": {"notes": ["By Löwdin's projections, Ru's d orbitals hold 7.54 electrons, and dxy + dx²−y² − (dxz + dyz)/2 − dz² is +0.07, with z along the axis of Vzz. These counts move charge from anions to cations, so they compare only between sites with like neighbours, and to about 0.03 electron. A positive imbalance makes Vzz more positive, but uneven p orbitals, which aren't counted, often outweigh it.", "At Y and Si, a coarser mesh of k-points may change the gradient by up to a quarter, or by 0.04 × 10²¹ V/m² where it is small.", "The remaining notes are on the crystal's structure and ground state.", "The crystal lies 20 meV per atom above another structure of this formula, one built by analogy with a form of GdRuSi, in space group P4/nmm."]}, "run_times": {"this_property": ["r²SCAN single point with electric field gradients (12 atoms, 882 k-points): 11 s on 16 vCPUs (AMD EPYC).", "r²SCAN single point with electric field gradients (12 atoms, 400 k-points): 16 s on 4 vCPUs (AMD EPYC).", "r²SCAN single point (12 atoms, 400 k-points): 20 s on 4 vCPUs (AMD EPYC).", "Together these used 5.3 vCPU-minutes."]}}